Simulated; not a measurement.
{"formula": "Bi2ClF5", "space_group": "Immm", "property": "Bader charges", "method": {"name": "r²SCAN, with Bader's analysis of the density", "program": "our DFT code", "known_error": "In our tests on over 100 crystals, our DFT code's and VASP's mean charges of an element differed by 0.01 e in the median, and by about 0.3 e at most, in perchlorates, where our DFT code's match a calculation with all the electrons."}, "notes": ["A Bader charge is not an oxidation state: in a salt it's usually smaller, and in an alloy it also counts how the atoms share the space.", "Our own script averages the atoms' charges, and gives any maximum of the density on a bond between two like atoms of a non-metal or metalloid to those atoms.", "The values leave out spin–orbit coupling.", "The remaining notes are on the crystal's structure and ground state.", "Without spin–orbit coupling, the gap in r²SCAN of a compound of Pb, Bi or Po can be far wider than the real one, as it is in PbTe and Bi₂Te₃.", "With spin–orbit coupling a gap in r²SCAN is usually too narrow, so it needn't be nearer the real one than the gap without."], "structure": {"cell": {"a": 3.867, "b": 7.215, "c": 9.126}, "sites": [["Bi", "4i", 0, 0, 0.2605], ["Cl", "2b", 0, 0.5, 0.5], ["F", "2c", 0.5, 0.5, 0], ["F", "8l", 0, 0.3224, 0.1789]], "relaxed_in": "r²SCAN", "starting_structure": "a calculated one from the Alexandria database"}, "values": {"mean_charges_e": {"Bi": 2.25, "Cl": -0.7, "F": -0.76}, "mean_basin_volumes_Å3": {"Bi": 16.3, "Cl": 28.5, "F": 13.3}}, "ground_state": {"method": "r²SCAN", "program": "our DFT code", "energy_above_hull_meV_per_atom": 17, "magnetic_order": "none"}, "run_times": {"this_property": ["Our DFT code, r²SCAN single point with Bader charges (8 atoms, 288 k-points): 12 s on 4 vCPUs (Intel Xeon)."]}}